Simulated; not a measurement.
{"film": "amorphous Ga–Zn oxide (Ga:Zn = 5:1)", "defect": "an oxygen vacancy", "method": "Plane-wave PAW DFT in VASP 6.6.1, with the potentials In_d, Ga_d_GW, Zn, O and H, at 450 eV, in a periodic amorphous cell of about 72 metal atoms, made self-consistent at the one k-point (¼, ¼, ¼). Each run begins with a rough one in PBEsol, which in a charged cell gives a BRMIX warning, as it starts from neutral atoms. Every run is a single point at a structure that r²SCAN relaxed in our DFT code, in a cell that a learned potential had quenched. A defect's structure is a minimum from a search about one site. It needn't be the lowest there, nor its charge the stable one. The cell has one defect for about 100 O, and a uniform background cancels any charge. Its O are matched to the perfect film's by the least movement, which also names any vacant site, and a distance from the defect is from the nearest of that site and its H. r²SCAN and LAK are meta-GGAs, and HSE06 is a screened hybrid. A shift is a core electron's binding energy, as XPS sees it, less its element's mean in the perfect cell. An initial-state shift has no hole, and is that of the depth of r²SCAN's 1s level, for the metals too. A shift with the hole comes from the cost in total energy of taking an electron from one atom's O 1s, In 3d, Ga 2p or Zn 2p shell and out of the cell, while the valence electrons relax, without spin, and the atoms and the other core electrons are held. That cost less the 1s level's depth is set against its mean over eight O, or two atoms of that metal, drawn at random from the perfect cell, and the difference is added to the initial-state shift. A defect's cell is aligned with the perfect one on the levels of the half of the atoms that lie furthest from the defect. The atoms described are any hydroxyl's O, the nearest metal to any H on metal and, where electrons are trapped, the nearby metal or pair of metals whose spheres gain most s electrons in r²SCAN. Beside an H, those must also match the metals that hold the electrons in our DFT code. If that leaves no O or no metal, the most changed one is added, which is that within 4 Å whose 1s level the defect moves most, up or down. In, Ga and Zn count as bonded to O within 2.65, 2.35 and 2.5 Å, and to H within 2.45, 2.2 and 2.25, and H to O within 1.3.", "film's_making": "The film is modelled by 8 cubic, periodic and stoichiometric cells of 174 atoms, with no surface and no hydrogen of their own. A learned potential cooled each from a melt, at 10 K/ps from 1,900 to 700 K, at no pressure. r²SCAN relaxed the cells to zero pressure, though a cube keeps a shear stress of about 1 GPa, and aged them: it put a vacancy (neutral, and +2) or a proton at each O, or a hydride beside each metal atom, relaxed, undid that and relaxed again, and kept any form that was over 0.04 eV lower with no O–O or metal–metal bond. A wider search can still find lower ones. A sputtered or ALD film isn't made so, and its structure may differ.", "known_errors": "An initial-state shift can have the wrong sign beside a defect: in our first 450 or so defects, r²SCAN's hole added 0.4 to 1.0 eV at a hydroxyl, and took 0.3 to 1.0 eV from a metal with trapped electrons, 0.2 ± 0.1 from a hydride's metal and 0.1 ± 0.2 from an O beside a vacancy. Beside a charged defect that was alone, with no free carriers, the shifts would be roughly 0.2 eV higher for each positive charge and lower for each negative one, which can be 100% of them, and that isn't added. The few drawn atoms leave the zero of the shifts with a hole unsure by about 0.04 eV, or 8% of a shift of 0.5 eV. In five defects' cells, a cutoff of 600 eV or four k-points moved r²SCAN's shifts by at most 0.01 eV, or 2% of their mean size. Between gases, such shifts were within about 5% of those of PySCF with all electrons, though each metal had only two or three gases. No larger cell was tried, and no second code has repeated a film.", "lab_check": "Against hydroxyls' measured O 1s shifts in eight crystalline hydroxides and oxyhydroxides, r²SCAN's were 14% (0.16 eV) off on average, mostly too small, which passes our bar of 25%. LAK's and HSE06's were 12% off. In amorphous InGaZnO₄, ZnGa₂O₄ and ZnAl₂O₄, seven separations of O 1s from a metal's line, less the same in that metal's own oxide, were 92% (0.23 eV) off in r²SCAN, which misses that bar, though the sources themselves scatter by 0.1 to 0.3 eV. The shifts of metal–metal bonds in GaSe and InSe had the right sign and were 33% too small, but are too few for a test. No shift at a vacancy or a hydride was checked.", "series": "XPS shifts: oxygen vacancies in amorphous Ga–Zn oxide (Ga:Zn = 5:1)", "cell": {"name": "cell 3, site 147", "atoms_with_no_defect": "Ga60 Zn12 O102", "side_Å": 12.83, "film's_density_g/cm³": 5.2}, "charge": "0", "metals_about_the_vacant_site_in_the_perfect_film": "Ga3Zn", "atoms_within_4_Å_of_the_defect_or_described_below,_by_their_numbers_in_this_cell,_xyz_in_Å": "the vacant site: 0.00 0.00 0.00; Ga 54: -0.86 0.90 0.95; Ga 13: 0.38 -1.20 1.30; Ga 39: 1.12 1.48 -0.88; O 111: -2.46 -0.10 0.49; O 86: -0.59 2.44 -0.13; Zn 64: -2.14 -0.98 -1.30; O 140: -1.10 -2.43 0.77; O 108: 0.08 1.26 -2.50; O 115: 1.95 1.86 0.85; O 118: 2.50 0.24 -1.51; O 80: 1.75 -0.45 2.48; O 168: 1.92 -2.31 0.85; O 117: -0.95 -1.04 2.85; O 155: -1.15 1.58 2.66; O 124: -1.17 -1.65 -2.83; Ga 28: -2.60 -1.56 1.81; O 172: -2.82 0.73 -2.02; O 81: 1.48 -2.54 -2.08; Ga 20: 1.88 1.51 2.74; Ga 17: -1.68 1.93 -2.68; Ga 37: 3.22 -1.39 1.86; Ga 51: 2.98 -1.43 -2.20; O 103: 2.20 2.88 -1.67", "atoms": [{"line": "O 1s of atom 172", "is": "the most changed O within 4 Å", "neighbours_(and_how_many_O_each_metal_has)": "Ga at 1.78 Å (4 O), Zn at 1.95 Å (5 O), Zn at 1.97 Å (4 O)", "from_the_defect_Å": 3.54, "in_the_perfect_film": "Ga at 1.82 Å (4 O), Zn at 1.99 Å (5 O), Zn at 2.04 Å (6 O), Ga at 2.29 Å (5 O)", "moved_from_there_Å": 0.36, "initial-state_shift_in_r²SCAN_eV": -0.82, "of_which_the_change_from_the_perfect_film_eV": -0.38, "shift_with_the_hole_eV": {"r²SCAN": -0.86, "LAK": -0.88, "HSE06": -0.91}}, {"line": "Ga 2p of atom 54", "is": "a metal with a share of the trapped electrons", "neighbours": "O at 1.86, 1.90 and 1.94 Å; nearest metal Ga at 2.46 Å", "from_the_defect_Å": 1.56, "in_the_perfect_film": "O at 1.83, 1.83, 1.89 and 1.89 Å; nearest metal Ga at 2.97 Å", "moved_from_there_Å": 0.45, "s_electrons_gained_in_r²SCAN": 0.1, "initial-state_shift_in_r²SCAN_eV": 0.06, "of_which_the_change_from_the_perfect_film_eV": -0.05, "shift_with_the_hole_eV": {"r²SCAN": -0.42, "LAK": -0.44, "HSE06": -0.48}}, {"line": "Ga 2p of atom 13", "is": "a metal with a share of the trapped electrons", "neighbours": "O at 1.95, 1.96, 2.00 and 2.05 Å; nearest metal Ga at 2.46 Å", "from_the_defect_Å": 1.81, "in_the_perfect_film": "O at 1.90, 1.90, 1.94, 1.98 and 1.98 Å; nearest metal Ga at 2.88 Å", "moved_from_there_Å": 0.13, "s_electrons_gained_in_r²SCAN": 0.08, "initial-state_shift_in_r²SCAN_eV": 0.04, "of_which_the_change_from_the_perfect_film_eV": 0.03, "shift_with_the_hole_eV": {"r²SCAN": -0.46, "LAK": -0.46, "HSE06": -0.5}}], "other_atoms_within_4_Å": {"columns": "the atom (and its neighbours), its distance from the defect in Å, its initial-state shift in r²SCAN, and the change in that from the perfect film, in eV", "rows": ["Ga 39 (5 O) 2.05 0.37 0.30", "O 111 (Ga3Zn) 2.51 0.44 -0.01", "O 86 (Ga3, was Ga2) 2.51 0.28 0.29", "Zn 64 (4 O, was 6 O) 2.69 0.19 0.11", "O 140 (Ga3, was Ga3Zn) 2.78 -0.20 -0.30", "O 108 (Ga3) 2.80 0.01 0.14", "O 115 (Ga3) 2.83 0.01 0.03", "O 118 (Ga3) 2.93 -0.23 -0.04", "O 80 (Ga4, was Ga3) 3.07 -0.34 0.00", "O 168 (Ga3) 3.12 -0.09 -0.02", "O 117 (Ga4) 3.18 -0.44 -0.21", "O 155 (Ga2Zn) 3.30 -0.39 -0.26", "O 124 (Ga2Zn) 3.48 -0.19 0.28", "Ga 28 (6 O) 3.53 -0.38 -0.17", "O 81 (Ga3) 3.60 -0.05 0.05", "Ga 20 (5 O) 3.65 0.10 0.02", "Ga 17 (4 O) 3.71 -0.53 -0.11", "Ga 37 (4 O) 3.97 0.04 -0.04", "Ga 51 (4 O) 3.97 -0.30 0.05", "O 103 (Ga3) 3.99 0.26 0.14"]}, "initial-state_shifts_in_r²SCAN_of_the_cell's_101_O": {"mean_change_from_the_perfect_film_of_the_14_within_4_Å_eV": -0.02, "greatest_eV": {"here": 0.98, "at_the_same_sites_in_the_perfect_film": 0.97}, "number_over_+0.8_eV": {"here": 3, "at_the_same_sites_in_the_perfect_film": 2}}, "mean_seconds_for_one_hole_on_16_vCPUs,_with_the_last_two_starting_from_r²SCAN's_orbitals": {"the start in PBEsol": 248, "r²SCAN": 282, "LAK": 307, "HSE06": 2669}, "run_times": ["r²SCAN ground state, with core levels and field gradients, in VASP, 2 runs (173 to 174 atoms): 581 to 633 s each on 16 vCPUs (Intel Xeon).", "single points with a core hole in r²SCAN, then LAK, then HSE06, in VASP, 3 runs (173 atoms): 3,246 to 3,838 s each on 16 vCPUs (Intel Xeon).", "LAK ground state, with core levels and field gradients, in VASP (173 atoms): 815 s on 16 vCPUs (AMD EPYC).", "HSE06 ground state, with core levels and field gradients, in VASP (173 atoms): 2,683 s on 16 vCPUs (Intel Xeon)."]}